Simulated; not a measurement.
{"formula": "InAlF6", "space_group": "P-31c", "property": "Bader charges", "method": {"name": "r²SCAN, with Bader's analysis of the density", "program": "our DFT code", "known_error": "In our tests on over 100 crystals, our DFT code's and VASP's mean charges of an element differed by 0.01 e in the median, and by about 0.3 e at most, in perchlorates, where our DFT code's match a calculation with all the electrons."}, "notes": ["A Bader charge is not an oxidation state: in a salt it's usually smaller, and in an alloy it also counts how the atoms share the space.", "Our own script averages the atoms' charges, and gives any maximum of the density on a bond between two like atoms of a non-metal or metalloid to those atoms.", "The remaining notes are on the crystal's structure and ground state.", "The gap of a halide in r²SCAN is typically 25 to 35% too narrow, by our tests."], "caution": "The crystal's structure or ground state is in some doubt; see the notes after the results.", "structure": {"cell": {"a": 4.924, "c": 9.149}, "sites": [["In", "2c", "1/3", "2/3", 0.25], ["Al", "2b", 0, 0, 0], ["F", "12i", 0.0169, 0.3074, 0.1147]], "relaxed_in": "r²SCAN", "starting_structure": "a calculated one from the Alexandria database"}, "values": {"mean_charges_e": {"In": 2.27, "Al": 2.65, "F": -0.82}, "mean_basin_volumes_Å3": {"In": 11.1, "Al": 3.0, "F": 13.6}}, "ground_state": {"method": "r²SCAN", "program": "our DFT code", "energy_above_hull_meV_per_atom": 10, "magnetic_order": "none"}, "notes_on_the_results": {"notes": ["The remaining notes are on the crystal's structure and ground state.", "Another structure of this formula, one from Alexandria in space group R-3, lies 10 meV per atom below the crystal."]}, "run_times": {"this_property": ["Our DFT code, r²SCAN single point with Bader charges (16 atoms, 256 k-points): 14 s on 4 vCPUs (AMD EPYC)."]}}